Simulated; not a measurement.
{"formula": "CaCu2Sb2", "space_group": "P4/nmm", "property": "relaxed structure and formation energy", "method": {"name": "r²SCAN", "program": "dft", "known_error": "On compounds other than oxides and halides in our tests, it missed measured formation enthalpies by 0.06 eV per atom and volumes by 1.6% on average. Its competing phases and elements may have used any of our builds. Put on one zero, their energies agreed within 0.13 meV per atom in nine of ten, but about one magnetic run in fifty ended in another state."}, "notes": ["A learned potential took the relaxation's first steps, and DFT finished it. No distortion of lower symmetry was looked for, except any that an order of spins or orbitals brings, so the crystal may be unstable against one.", "The values with spin–orbit coupling rest on a further run, with no atom moved. All the others leave it out.", "The hull is built from a list of measured and predicted phases of these elements, in the same method. Most of those were relaxed by a learned potential and then loosely by DFT, which in a few left the potential's cell as it was.", "In our tests the cohesive energies of 22 transition metals missed by 0.4 eV per atom on average, and a compound carries its elements' errors in proportion.", "The states at the Fermi level are averaged over about 0.1 eV.", "A label such as Cu1 counts that element's sites, in the structure's order.", "The formation energy is relative to fcc Ca, fcc Cu and rhombohedral Sb."], "caution": "Some of these results are doubtful; see the notes after them.", "structure": {"origin_choice": 2, "cell": {"a": 4.448, "c": 10.877}, "sites": [["Ca", "2c", 0.25, 0.25, 0.2308], ["Cu", "2a", 0.75, 0.25, 0], ["Cu", "2c", 0.25, 0.25, 0.6366], ["Sb", "2b", 0.75, 0.25, 0.5], ["Sb", "2c", 0.25, 0.25, 0.8674]], "relaxed_in": "r²SCAN", "before_relaxation": {"source": "a calculated one from the Open Quantum Materials Database", "space_group": "P4/nmm", "origin_choice": 2, "cell": {"a": 4.461, "c": 10.965}, "sites": [["Ca", "2c", 0.25, 0.25, 0.2336], ["Cu", "2a", 0.75, 0.25, 0], ["Cu", "2c", 0.25, 0.25, 0.6373], ["Sb", "2b", 0.75, 0.25, 0.5], ["Sb", "2c", 0.25, 0.25, 0.8672]]}}, "values": {"formation_energy_eV_per_atom": -0.431, "energy_above_hull_meV_per_atom": 44, "cohesive_energy_eV_per_atom": 3.42, "band_gap_eV": 0.0, "states_at_fermi_level_per_eV_per_atom": 0.25, "unenhanced_sommerfeld_coefficient_mJ_per_K2_per_mol_of_atoms": 0.59, "density_g_per_cm3": 6.34, "volume_Å3_per_atom": 21.52, "magnetic_order": "none", "formation_energy_with_spin_orbit_eV_per_atom": -0.429, "band_gap_with_spin_orbit_eV": 0.0, "states_at_fermi_level_with_spin_orbit_per_eV_per_atom": 0.25, "dimensions_of_bonding": 3, "is_polar": false, "nearest_neighbours_Å": {"Cu–Sb": 2.51, "Ca–Sb": 3.32}, "neighbours": {"Ca": "8 Sb (4 at 3.32 and 4 at 3.68 Å) and 8 Cu (4 at 3.35 and 4 at 3.46 Å) [1 more Sb at 3.95 Å]", "Cu1": "4 Sb at 2.65 Å, 4 Cu at 3.14 Å and 4 Ca at 3.35 Å", "Cu2": "5 Sb (1 at 2.51 and 4 at 2.67 Å) and 4 Ca at 3.46 Å", "Sb1": "4 Cu at 2.67 Å, 4 Sb at 3.14 Å and 4 Ca at 3.68 Å [distorted cuboctahedron]", "Sb2": "5 Cu (1 at 2.51 and 4 at 2.65 Å) and 4 Ca at 3.32 Å [1 more Ca at 3.95 Å]"}, "lowest_mixture_of_other_formulas": [{"formula": "CaCuSb", "space_group": "P6_3/mmc", "share_of_atoms": 0.6, "formation_energy_eV_per_atom": -0.791, "structure_is_from": "the Materials Project"}, {"formula": "Cu", "share_of_atoms": 0.2}, {"formula": "Sb", "share_of_atoms": 0.2}], "energy_above_that_mixture_meV_per_atom": 44}, "notes_on_the_results": {"notes": ["Learned potentials relaxed some other structures of this formula and put them higher, and DFT didn't calculate them, so one may still be lower. The nearest is in space group I4/mmm, and is estimated to lie about 45 meV per atom higher.", "The relaxed crystal is itself among the listed phases, one built by analogy with a form of SrCu₂Sb₂.", "No lower state came from starting with parallel spins.", "Its electrons could fill whole bands, but these overlap the next by at least 1.05 eV."]}, "run_times": {"relaxation_and_ground_state": ["The learned potential PET-MAD, first guess at the structure, which DFT may not use (10 atoms): 16 s on 4 vCPUs (AMD EPYC).", "r²SCAN single point, 5 runs (10 atoms): from 11 s (75 k-points, spin-polarised) to 19 s (384 k-points) on 4 vCPUs (AMD EPYC), summing to 74 s.", "r²SCAN relaxation (10 atoms, 196 k-points, 5 steps): 11 s on 16 vCPUs (AMD EPYC).", "r²SCAN single point with band energies (10 atoms, 200 k-points, bands at 121 k-points): 13 s on 16 vCPUs (AMD EPYC).", "r²SCAN single point with density of states (10 atoms, 147 k-points, 1,176-point k-mesh for the density of states): 9 s on 16 vCPUs (AMD EPYC).", "r²SCAN+SOC single point with density of states (10 atoms, 147 k-points, 1,176-point k-mesh for the density of states): 22 s on 16 vCPUs (AMD EPYC).", "Together these used 21 vCPU-minutes."]}}